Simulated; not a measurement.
{"formula": "Zr2PdC", "space_group": "Cmcm", "property": "optical response and colour of a metal", "method": {"name": "r²SCAN", "program": "dft", "known_error": "In our tests on 21 metals, its reflectance near 633 nm missed the measured one by 4 percentage points in the median, but by 19 to 28 in copper, TiN and AuAl₂, and in an earlier test by 38 in VN."}, "notes": ["The spectrum is that of independent particles, without local fields or spin–orbit coupling. The free electrons' damping isn't calculated, but taken as 0.1 eV. The transitions between bands are smeared by 0.1 eV, and their lifetimes, which would smooth peaks and dips, are left out.", "A reflectance is a flat surface's at normal incidence, and the colour is that of its mirror reflection in daylight. They and ε are means over polarisations. The film is free-standing and has that mean ε, and the sunlight is AM1.5G. The sphere is far smaller than the wavelength, and a value for a range is a mean over photon energy.", "The lowest plasmon is taken as the first energy at which ε₁ rises through zero with an ε₂ under 2, or under 5 if that zero is sharp. The strongest peak of energy loss can lie far higher. Over 8 eV ε₁ often grazes zero, so the plasmon can be many eV wide, and another zero could have counted. Its energy hasn't been tested against measurement."], "values": {"unscreened_plasma_energy_of_free_electrons_eV": 2.85, "least_unscreened_plasma_energy_over_polarisations_eV": 2.1, "polarisation_of_plasmon_and_onset": "along a", "lowest_plasmon_eV": 14.42, "interband_onset_eV": null, "reflectance_percent": {"450 nm": 45, "550 nm": 44, "633 nm": 54, "650 nm": 53}, "permittivity_at_633_nm": {"ε1": 1.7, "ε2": 20}, "interband_ε2": {"0.5 eV": 58, "0.75 eV": 44, "1 eV": 28, "1.25 eV": 20, "1.5 eV": 18, "2 eV": 19, "3 eV": 13, "5 eV": 10}, "colour_CIELAB": {"L*": 74, "a*": 6, "b*": 3, "C*": 7}, "sunlight_absorbed_by_an_opaque_piece_percent": 47, "daylight_through_a_10_nm_film_percent": 29, "width_of_hyperbolic_range_eV": 0.0, "absorption_of_a_small_sphere_in_water_um2_per_um3": {"400 to 700 nm": 15, "700 to 1350 nm": 5.9}, "mean_interband_ε2_from_800_to_2500_nm": 32}, "structure": {"cell": {"a": 3.271, "b": 16.613, "c": 4.725}, "sites": [["Zr", "4c", 0, 0.0971, 0.25], ["Zr", "4c", 0, 0.2914, 0.25], ["Pd", "4c", 0, 0.4572, 0.25], ["C", "4c", 0, 0.695, 0.25]], "relaxed_in": "r²SCAN", "starting_structure": "a calculated one from the Alexandria database"}, "ground_state": {"method": "r²SCAN", "program": "dft", "energy_above_hull_meV_per_atom": 54, "magnetic_order": "none"}, "notes_on_the_results": {"notes": ["The free electrons' plasma energy is 2.85 eV (3.8 along a, 2.3 along b and 2.1 along c). The plasmon is given for light polarised along a, where the crystal conducts best. That polarisation's ε₁ first rises through zero at 1.69 eV, but with an ε₂ of 13 that is too damped to count as a plasmon. The lowest zero that is sharp, or has little loss, is the plasmon at 14.42 eV.", "For light polarised along a, the ε₂ of the transitions between bands is already over 1 at 0.3 eV, the lowest energy that is looked at, so no onset is given. A clear window, in which it stays under 1 just above the plasmon, is looked for only where the plasmon lies under 5 eV.", "At 633 nm, by axis, ε is 4.4 + 16i along a, −6.4 + 19i along b and 7.1 + 26i along c. Depending on the polarisation, it reflects 46% along a, 60% along b and 54% along c, a contrast of 14 points.", "The absorption of a small sphere of it in water has no strong, clear peak between 0.5 and 5 eV, but rises to 49 μm² per μm³ by 5 eV. The sphere's plasmon needs ε₁ near −3.5 and a small ε₂.", "From 3.98 eV to 5.38 eV, ε₁ is negative for one polarisation and positive for another, and that is the widest of several such stretches. But to count as hyperbolic it has to be larger in size than ε₂ in both, and no such range is 0.05 eV wide. Within that stretch it comes nearest at 4.63 eV, where ε is −0.01 + 8.3i along a, −2.8 + 13i along b and 2.6 + 11i along c."]}, "run_times": {"this_property": ["r²SCAN single point with independent-particle optics (8 atoms, 450 k-points, 225-point k-mesh for the optics, 116 bands, k·p interpolation between the k-points): 90 s on 4 vCPUs (AMD EPYC)."]}}